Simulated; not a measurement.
{"formula": "CaLa2Ru6P6", "space_group": "Immm", "property": "plasma frequency and Fermi velocity", "method": {"name": "r²SCAN", "program": "The DFT code and BoltzTraP2 26.3.1", "known_error": "In our tests on 28 metals, its plasma frequencies missed the measured ones by 13% in the median and were mostly too high, most of all in the magnets Fe and FeSn, at 1.7 and 2.6 times the measured."}, "notes": ["BoltzTraP2 interpolated the bands from 6633 irreducible k-points. The sums over the Fermi surface are at 300 K, without spin–orbit coupling. The plasma frequency is Drude's, unscreened. All electrons are taken to have one mean free path λ, which isn't calculated. Correlations that make electrons heavier are left out."], "structure": {"cell": {"a": 4.032, "b": 10.736, "c": 12.08}, "sites": [["Ca", "2a", 0, 0, 0], ["La", "4i", 0, 0, 0.3347], ["Ru", "4h", 0, 0.2599, 0.5], ["Ru", "8l", 0, 0.2442, 0.1667], ["P", "4g", 0, 0.3482, 0], ["P", "8l", 0, 0.3602, 0.3291]], "relaxed_in": "r²SCAN", "starting_structure": "a calculated one, made by putting other elements into a structure from the Materials Project or the Crystallography Open Database and relaxing it with the learned potential PET-OMat"}, "values": {"plasma_frequency_eV": 3.22, "rms_fermi_velocity_1e5_m_per_s": 4.02, "resistivity_times_mean_free_path_1e-16_ohm_m2": 20.8, "lowest_plasma_frequency_eV": 2.48, "highest_plasma_frequency_eV": 3.64, "resistivity_times_mean_free_path_along_best_axis_1e-16_ohm_m2": 16.6, "resistivity_times_mean_free_path_along_worst_axis_1e-16_ohm_m2": 34.3}, "ground_state": {"method": "r²SCAN", "program": "dft", "energy_above_hull_meV_per_atom": 2, "magnetic_order": "none"}, "notes_on_the_results": {"notes": ["The plasma frequency is 3.64 eV along b, 3.42 along a and 2.48 along c, with a root mean square of 3.22. On their own k-mesh, these sums have 0.43 states per eV and atom at the Fermi level.", "The resistivity times λ is 16.6 × 10⁻¹⁶ Ω m² along b, 18.2 along a and 34.3 along c, with a harmonic mean of 20.8."]}, "run_times": {"this_property": ["r²SCAN single point with band energies, 17 runs (15 atoms, 160 k-points): from 11 s (bands at 60 k-points) to 57 s (bands at 1,196 k-points) on 16 vCPUs (AMD EPYC), summing to 11 min.", "BoltzTraP2, band interpolation and Boltzmann transport, 5 runs (15 atoms, 7 bands): from 3 s (60 irreducible k-points) to 38 s (2,392 irreducible k-points) on 4 vCPUs (AMD EPYC), summing to 57 s.", "BoltzTraP2, band interpolation and Boltzmann transport (15 atoms, 7 bands, 6,633 irreducible k-points): 2.8 min on 32 vCPUs (AMD EPYC).", "Together these used 4.4 vCPU-hours."]}}